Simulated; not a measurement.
{"title": "Diffusion of La through orthorhombic MoN, by Mo vacancies", "series": ["Guests in orthorhombic MoN, on the Mo site", "La in conducting nitrides, on a metal's site"], "method": "Plane-wave PAW DFT in our DFT code, in a neutral periodic cell of the ideal crystal, of fixed size, at 0 K, with no zero-point energy or spin–orbit coupling. The learned potential PET-OMat-S 1.0 proposed starting structures, and gives none of the values. r²SCAN relaxed them with quicker settings: a 2×2×2 k-mesh, a smearing of 0.2 eV, coarser grids, larger cores for a host's late metals, and plane waves that fade out around 390 eV. r²SCAN's energies are single points at those structures, on a 7×7×6 mesh (interpolated from a coarser one) with that cutoff at 510 eV and a search for lower electronic and magnetic states, and are extrapolated from a smearing of 0.1 eV to none. PBEsol, RPBE and optB86b-vdW gave single points on the coarse mesh, with spin only where r²SCAN has moments and with those structures stretched to each one's own lattice, and take r²SCAN's correction for the mesh.", "search": "The potential found 23 forms and tried 112 paths between them. r²SCAN then made 25 relaxations, screened the saddles that could matter by single points, and made 18 climbing-image elastic bands, from bent starts. No saddle's vibrations were calculated. The search allows one vacancy, within 4.8 Å of the guest, and at most one host atom on a wrong site, so it leaves out clusters of vacancies. This is diffusion through the perfect lattice, while in a real film grain boundaries are often much faster.", "definitions": "The migration barrier is the highest saddle of the lowest path found on which the guest can travel without end, over the defect's lowest form. The pair has to travel as a whole, so the vacancy must also get round the guest, or leave it and come back. A binding energy is positive where the two attract. The activation energies are the highest saddle over the lone guest on its site, with and without the cost of making the vacancy, and hold at low temperature while few guests are paired. But where a vacancy costs less than the binding energy, most guests on these sites are paired in equilibrium, so the one with equilibrium vacancies counts from the pair, and equals the migration barrier. Clusters aren't allowed for. A guest that prefers another sort of site has to pay that difference too. A removed host atom goes to a reservoir at either of two limits. Each is where the host meets that pure element (body-centred cubic Mo; N₂ gas) or, if that comes first, where the other element's vacancies cost nothing. Each method has its own limits, which are named as in r²SCAN. These are outer bounds, which ignore antisites, the host's other compounds and any that the guest would form. A relaxation volume is by how much the defect would swell the crystal at a fixed shape (which the bulk modulus also assumes), and directions are on the conventional cell's three axes.", "known_errors": "Against measurements, the main method's activation energies with equilibrium vacancies, taken at a pure element's chemical potential or midway between the two and not at these records' narrower limits, were 51% off on average (2.25 eV, and at worst 101% too high, for Mo in MoSi₂) for 10 cases in TiC, ZrC, NbC, NiAl, MoSi₂, TiSi₂, CoSi₂ and TiN, and 9 were too high. That misses our mark for the values. The other functionals erred alike. The cell's size and the search's limits explain a part. The rest, which wasn't tested, is probably that real samples are off stoichiometry, and diffuse by clusters of defects or along boundaries. So diffusion in a real film may be many decades faster. The barrier wasn't checked apart from the other terms. In tests, a final mesh 1.6 times as dense moved 9 barriers by 0.01 eV on average (0.4% of their size, and 0.03 eV at most), and 21 vacancies' formation energies by 0.03 eV on average (1.4% of their size, and 0.13 eV at most). Cells of twice the size moved 14 barriers by 0.09 eV on average (3.0% of their size, and 0.39 eV at most), and 12 vacancies' formation energies by 0.07 eV on average (2.3% of their size, and 0.29 eV at most). VASP in our DFT code's place moved 7 barriers by 0.01 eV on average (0.3% of their size, and 0.02 eV at most), and 4 vacancies' formation energies by 0.01 eV on average (0.3% of their size, and 0.02 eV at most). The search can miss a lower path or form. Of 53 routes that a test searched again, twice as hard and with other potentials, 4 ended with a saddle or a resting form over 0.1 eV lower, and 2 with one that much higher, by up to 23% of the barrier. Binding energies are less sure in proportion. The denser mesh moved 7 of them by 0.03 eV on average (9% of their size, and 0.06 eV at most), and the larger cells moved 10 by 0.04 eV (10%, and 0.14 eV at most).", "doubts": ["Some of these results are doubtful; see the notes after them."], "host": {"name": "orthorhombic MoN", "structure": "MnP type, a distortion of the NiAs stacking, as a model of the hexagonal δ phase, which is unstable at 0 K in r²SCAN", "space_group": "Pnma (62)", "r²SCAN lattice constants, Å": [5.619, 2.854, 5.016], "r²SCAN bulk modulus, GPa": 355, "supercell": "96 sites, at least 10.24 Å from their images", "formation energy, eV per atom": {"r²SCAN": -0.51, "PBEsol": -0.61, "RPBE": -0.22, "optB86b-vdW": -0.59}, "r²SCAN mean Bader charges, e": {"Mo": 1.48, "N": -1.48}, "r²SCAN chemical potentials, in eV from the pure elements'": {"Mo-rich": {"Mo": 0.0, "N": -1.03}, "N-rich": {"Mo": -1.03, "N": 0.0}}}, "values": {"migration barrier, eV": {"r²SCAN": 3.48, "PBEsol": 3.64, "RPBE": 3.33, "optB86b-vdW": 3.52}, "vacancy's formation energy, eV": {"against pure Mo": {"r²SCAN": 1.04, "PBEsol": 1.07, "RPBE": 0.53, "optB86b-vdW": 1.07}, "Mo-rich": {"r²SCAN": 1.04, "PBEsol": 1.07, "RPBE": 0.53, "optB86b-vdW": 1.07}, "N-rich": {"r²SCAN": 0.01, "PBEsol": 0.0, "RPBE": 0.09, "optB86b-vdW": 0.0}}, "activation energy with equilibrium vacancies, eV": {"Mo-rich": {"r²SCAN": 3.48, "PBEsol": 3.64, "RPBE": 3.33, "optB86b-vdW": 3.52}, "N-rich": {"r²SCAN": 3.48, "PBEsol": 3.64, "RPBE": 3.33, "optB86b-vdW": 3.52}}, "binding energy of the lowest pair, eV": {"r²SCAN": 1.91, "PBEsol": 1.42, "RPBE": 1.52, "optB86b-vdW": 1.5}, "activation energy at a fixed concentration of vacancies, eV": {"r²SCAN": 1.57, "PBEsol": 2.22, "RPBE": 1.81, "optB86b-vdW": 2.02}, "r²SCAN binding energy of a pair 4.04 Å apart, partly with the quicker settings, eV": 0.11, "the path's highest hop that moves the guest": {"in which": "the guest moves 1.39 Å", "its top over the lowest pair, eV": {"r²SCAN": 0.18, "PBEsol": 0.22, "RPBE": 0.19, "optB86b-vdW": 0.2}}, "directions": "That barrier is for travel along [0 1 0] or any equivalent. A vacancy that goes further than 4.8 Å from the guest wasn't tried, and might open more directions at that barrier.", "migration barrier within the (1 0 0) plane or any equivalent (an upper bound), eV": {"r²SCAN": 4.27, "PBEsol": 4.07, "RPBE": 3.76, "optB86b-vdW": 4.01}, "migration barrier in all three dimensions (an upper bound), eV": {"r²SCAN": 4.31, "PBEsol": 4.2, "RPBE": 3.95, "optB86b-vdW": 4.13}, "agreement": "r²SCAN, PBEsol, RPBE and optB86b-vdW put the migration barrier from 3.33 to 3.64 eV, a spread of 9% of r²SCAN's value."}, "rates": {"about": "Each is log₁₀ of a rate in s⁻¹, as ν exp(−E/kT) with that functional's energy. ν is 7 THz, the frequency in a sine-shaped well of the limiting hop's r²SCAN height, length and mass. That leaves out the entropy and the number of equivalent hops, which can add two or more decades, and an error of 0.1 eV is 0.75 decades at 400 °C.", "one pair's passages over the highest saddle": {"100 °C": {"r²SCAN": -34.2, "PBEsol": -36.4, "RPBE": -32.1, "optB86b-vdW": -34.7}, "400 °C": {"r²SCAN": -13.2, "PBEsol": -14.4, "RPBE": -12.1, "optB86b-vdW": -13.5}, "800 °C": {"r²SCAN": -3.5, "PBEsol": -4.3, "RPBE": -2.8, "optB86b-vdW": -3.7}}}, "the lowest form, in r²SCAN": {"form": "The guest is on a site of Mo, 0.62 Å from its centre. Empty site: Mo (2.0 Å from the guest).", "guest's nearest atoms' distances, Å": {"N": [2.25, 2.26, 2.41, 2.42, 2.67, 2.76], "Mo": [2.79, 2.83]}, "guest's Bader charge, e": 1.7, "guest's Bader volume, Å³": 16.0, "guest's moment, μB": 0.0, "relaxation volume, Å³": 8.3, "atoms around the guest (x y z from it, Å)": "N -1.86 -1.26 0.15; N 1.89 0.47 1.14; N 1.39 -1.15 -1.59; N -1.55 1.84 0.25; N 1.37 1.76 -1.46; N -1.38 0.35 -2.37; Mo 0.04 2.01 1.94; Mo -0.02 -2.76 -0.65; Mo 2.84 0.32 -0.82; N 1.44 -2.45 0.95; Mo -2.86 0.40 -0.82; N -1.30 0.39 2.68; Mo -0.01 3.23 -0.50; Mo 0.02 -1.12 -3.28"}, "the highest saddle, in r²SCAN": {"on a hop in which": "an atom of Mo moves 1.87 Å", "that atom's nearest atoms' distances, Å": {"N": [1.94, 1.99, 2.03, 2.45], "Mo": [2.5]}, "guest's nearest atoms' distances, Å": {"N": [2.28, 2.35, 2.39, 2.39, 2.47, 2.56], "Mo": [2.69, 2.93, 2.95]}, "guest's Bader charge, e": 1.65, "guest's Bader volume, Å³": 15.7, "guest's moment, μB": 0.04, "relaxation volume, Å³": 11.7, "atoms around the guest (x y z from it, Å)": "N 1.67 1.49 -0.43; N 1.65 -1.64 -0.36; N -2.02 -0.16 -1.27; N -1.45 1.36 1.34; N -1.40 -1.55 1.33; N 1.38 -0.10 2.15; Mo -0.59 -0.76 -2.51; Mo 2.86 -0.07 0.61; Mo -0.01 2.93 0.33; Mo -2.90 -0.14 0.63; Mo -0.02 -3.09 0.33; N 1.29 -0.10 -2.92; N -1.49 2.71 -1.18; Mo -0.06 1.27 3.10; Mo -0.05 -1.47 3.06; N -1.39 -2.83 -1.27"}, "path": {"about": "Energies here are r²SCAN's with the quicker settings, over form A, which is the lowest with the final ones. These hops can be repeated without end, and each round advances the guest by 1.43 Å along [0 1 0] on average.", "forms": {"A": {"energy, eV": 0.0, "form": "The guest is on a site of Mo, 0.62 Å from its centre. Empty site: Mo (2.0 Å from the guest)."}, "B": {"energy, eV": 2.85, "form": "The guest is on a site of Mo, 0.32 Å from its centre. Empty or shared sites: Mo (2.4 Å from the guest), Mo (2.4 Å from the guest). An atom of Mo (2.8 Å from the guest) lies off the sites, 1.98 Å from an atom of N."}}, "hops": [{"from": "A", "to": "B", "in which": "an atom of Mo moves 1.87 Å", "top, eV": 3.44}, {"from": "B", "to": "A", "in which": "an atom of Mo moves 1.87 Å", "top, eV": 3.44}, {"from": "A", "to": "A", "in which": "the guest moves 1.39 Å", "top, eV": 0.2}]}, "notes_on_the_results": {"doubts": ["With the quicker settings the perfect supercell distorts by itself, and gains 0.07 eV. Its defects may distort it differently, so their energies are uncertain by about that much.", "The final run for another saddle fell 0.07 eV into another electronic or magnetic state, and the atoms weren't relaxed again."]}, "run_times": ["r²SCAN relaxation of the perfect supercell, in our DFT code (96 atoms): 48 s on 16 vCPUs (AMD EPYC).", "r²SCAN single points at the full cutoff, on the fine mesh with a search for lower electronic states, and on the coarse mesh, in our DFT code, 2 runs (95 to 96 atoms): 509 to 607 s each on 16 vCPUs (AMD EPYC).", "single points in PBEsol, RPBE, optB86b-vdW, in our DFT code, 2 runs (95 to 96 atoms): 63 to 98 s each on 8 vCPUs (AMD EPYC).", "relaxations of a reference crystal or molecule in each functional, in our DFT code, 8 runs (1 to 8 atoms): 6 to 66 s each on 8 vCPUs (AMD EPYC).", "a search for forms and paths with the learned potential PET-OMat-S 1.0, which only proposes structures (95 atoms): 1,353 s on 8 vCPUs (AMD EPYC).", "a stretch of the search for the lowest path, which is many r²SCAN relaxations and elastic bands, in our DFT code (95 atoms): 322 s on one H100.", "r²SCAN single points at the full cutoff, on the fine mesh with a search for lower electronic states, and on the coarse mesh, in our DFT code, 8 runs (95 to 96 atoms): 30 to 52 s each on one H100.", "single points in PBEsol, RPBE, optB86b-vdW, in our DFT code, 2 runs (95 to 96 atoms): 10 to 130 s each on one H100.", "a search for single sites' forms with the learned potential PET-OMat-S 1.0, which only proposes structures, 2 runs (95 to 96 atoms): 54 to 493 s each on 4 vCPUs (AMD EPYC).", "r²SCAN relaxations of one site, in our DFT code, 2 runs (95 to 96 atoms): 68 to 93 s each on 8 vCPUs (AMD EPYC, AMD EPYC 9755)."]}